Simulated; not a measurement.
{"material": "Au on GaP(001)", "family": "semiconductors under one contact", "design": {"semiconductor": "GaP", "face": "(001)", "contact": "Au"}, "name": "Au on GaP(001)", "semiconductor": "GaP", "semiconductor_face": "(001)", "contact": "Au", "contact_structure": "fcc", "contact_space_group": "Fm-3m", "spin": "none, so any magnetic order is left out", "terminating_element": null, "segregated_element": null, "method": "Periodic cells of alternating semiconductor and contact, each with two interfaces and its own orientation of the contact, which takes the strain. The learned potential PET-MAD chose each cell's endings and arrangement. Our DFT code then relaxed all but the semiconductor's middle in r²SCAN (PAW, 480 eV). A barrier joins r²SCAN's Fermi level to the bulk's HSE06 band edges through the electrostatic potential in that middle, with spin–orbit coupling in the valence edge. It and the interface energy are means of the cell's two interfaces. The interface energy is against the bulk semiconductor and the strained contact, whose strain energy is the learned potential's, at the chemical potentials given, and against the pure element for any added atoms. A relaxation has settled once its forces are under 0.12 eV/Å and the next step promises under 0.03 eV, or once they are under 0.35 eV/Å and two steps have gained under 0.03 eV.", "check_against_measurements": {"summary": "The calculated electron barriers were compared with 84 published values, for cleanly laid metals and a few silicides on 16 semiconductors, and their difference between two semiconductors under one contact was 0.42 eV off (root mean square), or 0.38 eV without two partly finished cases. Diamond, SiC, GaN and ZnO were then set aside, as their barriers had been 0.6 to 1.2 eV off in separate checks of changing the contact, and on the other eleven it was 0.30 eV off, against 0.58 eV for predicting none, with barriers that were 0.16 eV too low on average, and nearly 0.4 eV on ZnS, ZnTe and CdTe. The difference between two contacts on one III–V crystal was worse than predicting none, and so was that between two nitrides or other such compounds on Si or Ge. On Ge, counting a later comparison, six of the seven contacts that were calculated under 0.35 eV measure 0.49 to 0.60. The ordered alloys, InAs, GaSb, AlSb, AlP, BP, BAs, BeTe, CdSe, the polar faces of CdS, compound contacts on any of these but Si and Ge, hole barriers, interface energies and the effect of changing the face are unchecked.", "properties": {"electron barrier": {"bar": "missed, with an error in a change of 0.42 eV, against a bar of 0.40 and 1.50 for predicting no change, once two partly finished cases are counted", "least_change_taken_as_resolved": "0.45 eV"}}, "failed": {"a barrier's change between two contacts on one III–V crystal": "an error in a change of 0.22 eV, against a bar of 0.40 and 0.17 for predicting no change", "a barrier's change between two nitrides or other such compounds on Si or Ge": "an error in a change of 0.36 eV, against a bar of 0.40 and 0.26 for predicting no change"}}, "notes": ["every interface is clean and at 0 K; the search lets the outer 3 to 4 Å of each crystal mix, which for a reactive metal can take up most or all of the contact, as that may be only 11 Å thick", "the search is short and can miss the lowest arrangement, and the barriers have no image lowering or band bending", "the k-mesh is shifted to leave out the zone's centre, so states at a band's very edge aren't sampled; a negative barrier means that the Fermi level lies in the band, and its size is rough", "VASP supplied the band edges' small steps from the k-mesh to the true extrema, and the spin–orbit shift"], "caution": "Some of these results are doubtful; see the notes after them.", "electron_barrier_eV": 1.35, "hole_barrier_eV": 0.88, "hse06_band_gap_eV": 2.23, "interface_energy_J_per_m2": 0.66, "values_are": "means over the cells", "cells_without_a_result": 0, "barrier_standard_error_eV": 0.07, "barrier_standard_error_is": "from the 0.14 eV by which such a contact's cells usually scatter", "chemical_potentials_against_the_elements_eV": {"Ga": -0.53, "P": -0.53, "Au": 0.0}, "cells": [{"contact_face": "(110)", "contact_strains_percent": [-0.9, -6.6], "area_angstrom2": 89.1, "formula": "Au72Ga54P48", "electron_barrier_eV": 1.35, "hole_barrier_eV": 0.89, "interface_energy_J_per_m2": 0.48, "rough_electron_barriers_at_the_semiconductors_upper_and_lower_faces_from_the_field_in_its_middle_eV": [1.23, 1.46], "k_mesh": [4, 2, 1], "largest_force_eV_per_angstrom": 0.038, "relaxation_settled": true, "thickest_mixed_layer_angstrom": 0.0, "contact_atoms": 72, "contact_atoms_over_3.6_angstrom_from_the_semiconductors": 48, "structure_from_the_learned_potential": {"lattice_angstrom": [[7.707, 0.0, 0.0], [0.0, 11.561, 0.0], [-1.917, -1.45, 38.227]], "species": ["Au", "Au", "Au", "Au", "Au", "Au", "Au", "Au", "Au", "Au", "Au", "Au", "Au", "Au", "Au", "Au", "Au", "Au", "Au", "Au", "Au", "Au", "Au", "Ga", "Ga", "Ga", "Ga", "Ga", "Ga", "P", "P", "P", "P", "P", "P", "Ga", "Ga", "Ga", "Ga", "Ga", "Ga", "P", "P", "P", "P", "P", "P", "Ga", "Ga", "Ga", "Ga", "Ga", "Ga", "P", "P", "P", "P", "P", "P", "Ga", "Ga", "Ga", "Ga", "Ga", "Ga", "P", "P", "P", "P", "P", "P", "Ga", "Ga", "Ga", "Ga", "Ga", "Ga", "P", "P", "P", "P", "P", "P", "Ga", "Ga", "Ga", "Ga", "Ga", "Ga", "P", "P", "P", "P", "P", "P", "Ga", "Ga", "Ga", "Ga", "Ga", "Ga", "P", "P", "P", "P", "P", "P", "Ga", "Ga", "Ga", "Ga", "Ga", "Ga", "P", "P", "P", "P", "P", "P", "Ga", "Ga", "Ga", "Ga", "Ga", "Ga", "Au", "Au", "Au", "Au", "Au", "Au", "Au", "Au", "Au", "Au", "Au", "Au", "Au", "Au", "Au", "Au", "Au", "Au", "Au", "Au", "Au", "Au", "Au", "Au", "Au", "Au", "Au", "Au", "Au", "Au", "Au", "Au", "Au", "Au", "Au", "Au", "Au", "Au", "Au", "Au", "Au", "Au", "Au", "Au", "Au", "Au", "Au", "Au", "Au"], "cartesian_positions_angstrom": [[1.924, 2.85, -16.35], [1.923, 8.706, -16.355], [1.922, 5.774, -16.372], [5.776, 5.774, -16.343], [5.777, 8.682, -16.311], [5.777, 2.873, -16.305], [1.924, 11.561, -16.285], [5.778, 11.561, -16.265], [-0.002, 7.167, -14.78], [3.847, 7.168, -14.778], [-0.004, 4.381, -14.771], [3.848, 4.38, -14.773], [0.0, 10.071, -14.673], [0.0, 1.481, -14.668], [3.849, 1.479, -14.668], [3.849, 10.07, -14.672], [5.776, 3.151, -13.193], [5.778, 8.395, -13.199], [5.777, 11.552, -13.158], [1.922, 11.553, -13.144], [1.922, 8.544, -13.135], [1.923, 3.004, -13.126], [1.925, 5.774, -13.075], [3.898, 3.786, -11.659], [7.652, 3.786, -11.659], [3.899, 7.768, -11.663], [7.654, 7.771, -11.66], [3.866, 11.559, -11.528], [7.686, 11.56, -11.527], [3.869, 5.777, -10.347], [7.697, 5.778, -10.347], [3.85, 1.926, -10.169], [0.009, 1.927, -10.169], [0.01, 9.628, -10.171], [3.85, 9.627, -10.172], [1.93, 5.781, -8.946], [5.783, 5.781, -8.922], [5.784, 1.93, -8.825], [5.784, 9.632, -8.826], [1.93, 1.927, -8.815], [1.931, 9.635, -8.817], [1.928, 7.676, -7.512], [5.781, 3.879, -7.506], [1.927, 3.885, -7.511], [5.782, 7.682, -7.506], [5.781, -0.001, -7.471], [1.928, -0.001, -7.462], [3.858, 0.001, -6.12], [3.855, 3.864, -6.14], [3.855, 7.699, -6.14], [-0.001, 0.001, -6.12], [0.001, 3.864, -6.14], [0.002, 7.699, -6.14], [3.854, 1.927, -4.769], [3.854, 5.781, -4.769], [3.854, 9.634, -4.769], [0.0, 1.927, -4.769], [0.0, 5.781, -4.769], [0.0, 9.634, -4.769], [5.781, 9.634, -3.406], [5.781, 1.927, -3.406], [5.781, 5.781, -3.406], [1.927, 9.634, -3.406], [1.927, 1.927, -3.406], [1.927, 5.781, -3.406], [5.781, 0.0, -2.044], [5.781, 3.854, -2.044], [5.781, 7.708, -2.044], [1.927, 0.0, -2.044], [1.927, 3.854, -2.044], [1.927, 7.708, -2.044], [0.0, 7.708, -0.681], [0.0, 0.0, -0.681], [0.0, 3.854, -0.681], [3.854, 7.708, -0.681], [3.854, 0.0, -0.681], [3.854, 3.854, -0.681], [0.0, 9.634, 0.681], [0.0, 1.927, 0.681], [0.0, 5.781, 0.681], [3.854, 9.634, 0.681], [3.854, 1.927, 0.681], [3.854, 5.781, 0.681], [1.927, 5.781, 2.044], [1.927, 9.634, 2.044], [1.927, 1.927, 2.044], [5.781, 5.781, 2.044], [5.781, 9.634, 2.044], [5.781, 1.927, 2.044], [1.927, 7.708, 3.406], [1.927, 0.0, 3.406], [1.927, 3.854, 3.406], [5.781, 7.708, 3.406], [5.781, 0.0, 3.406], [5.781, 3.854, 3.406], [3.854, 3.854, 4.769], [3.854, 7.708, 4.769], [3.854, 0.0, 4.769], [7.708, 3.854, 4.769], [7.708, 7.708, 4.769], [7.708, 0.0, 4.769], [3.842, 5.78, 6.186], [3.848, 9.627, 6.108], [3.846, 1.932, 6.108], [7.715, 5.78, 6.187], [7.712, 9.627, 6.108], [7.711, 1.932, 6.108], [5.779, 1.927, 7.439], [5.781, 9.633, 7.44], [1.925, 1.942, 7.464], [1.926, 9.62, 7.463], [5.779, 5.78, 7.561], [1.926, 5.78, 7.599], [1.927, -0.001, 8.789], [5.781, 11.56, 8.781], [1.926, 7.767, 8.936], [5.779, 7.768, 8.917], [5.778, 3.789, 8.917], [1.924, 3.792, 8.938], [-0.004, 0.005, 10.125], [3.858, 0.005, 10.125], [-0.005, 8.166, 10.263], [3.856, 8.17, 10.262], [-0.007, 3.402, 10.265], [3.856, 3.399, 10.264], [5.79, 5.779, 11.118], [3.867, 10.008, 12.054], [7.703, 10.008, 12.054], [3.864, 1.554, 12.056], [7.7, 1.554, 12.057], [0.047, 7.185, 12.548], [0.048, 4.377, 12.552], [3.82, 7.184, 12.547], [3.819, 4.378, 12.551], [5.785, 11.559, 13.686], [1.932, 11.558, 13.679], [1.933, 8.728, 13.902], [1.933, 2.831, 13.902], [5.787, 8.751, 13.942], [5.787, 2.807, 13.942], [1.934, 5.782, 14.126], [5.788, 5.781, 14.161], [3.846, 1.399, 15.423], [0.019, 1.398, 15.423], [0.019, 10.156, 15.424], [3.847, 10.156, 15.425], [3.856, 4.284, 15.599], [3.858, 7.273, 15.602], [7.718, 4.284, 15.6], [7.718, 7.273, 15.603], [1.933, 8.711, 17.13], [5.788, 8.715, 17.125], [1.932, 11.556, 17.065], [5.787, 11.557, 17.058], [1.933, 2.842, 17.127], [5.786, 2.838, 17.121], [1.934, 5.779, 17.177], [5.786, 5.779, 17.172], [7.713, 10.129, 18.706], [3.861, 10.13, 18.7], [7.712, 1.417, 18.699], [3.861, 1.42, 18.699], [7.711, 4.313, 18.716], [3.861, 4.313, 18.719], [7.712, 7.243, 18.728], [3.861, 7.24, 18.729], [5.776, 11.542, 20.311], [1.944, 11.542, 20.309], [5.784, 2.863, 20.301], [1.936, 2.863, 20.301], [5.784, 5.783, 20.302], [1.936, 5.783, 20.304], [5.776, 8.69, 20.314], [1.944, 8.689, 20.314]]}, "structure_relaxed_in_r2scan": {"lattice_angstrom": [[7.707, 0.0, 0.0], [0.0, 11.561, 0.0], [-1.917, -1.424, 38.088]], "species": ["Au", "Au", "Au", "Au", "Au", "Au", "Au", "Au", "Au", "Au", "Au", "Au", "Au", "Au", "Au", "Au", "Au", "Au", "Au", "Au", "Au", "Au", "Au", "Ga", "Ga", "Ga", "Ga", "Ga", "Ga", "P", "P", "P", "P", "P", "P", "Ga", "Ga", "Ga", "Ga", "Ga", "Ga", "P", "P", "P", "P", "P", "P", "Ga", "Ga", "Ga", "Ga", "Ga", "Ga", "P", "P", "P", "P", "P", "P", "Ga", "Ga", "Ga", "Ga", "Ga", "Ga", "P", "P", "P", "P", "P", "P", "Ga", "Ga", "Ga", "Ga", "Ga", "Ga", "P", "P", "P", "P", "P", "P", "Ga", "Ga", "Ga", "Ga", "Ga", "Ga", "P", "P", "P", "P", "P", "P", "Ga", "Ga", "Ga", "Ga", "Ga", "Ga", "P", "P", "P", "P", "P", "P", "Ga", "Ga", "Ga", "Ga", "Ga", "Ga", "P", "P", "P", "P", "P", "P", "Ga", "Ga", "Ga", "Ga", "Ga", "Ga", "Au", "Au", "Au", "Au", "Au", "Au", "Au", "Au", "Au", "Au", "Au", "Au", "Au", "Au", "Au", "Au", "Au", "Au", "Au", "Au", "Au", "Au", "Au", "Au", "Au", "Au", "Au", "Au", "Au", "Au", "Au", "Au", "Au", "Au", "Au", "Au", "Au", "Au", "Au", "Au", "Au", "Au", "Au", "Au", "Au", "Au", "Au", "Au", "Au"], "cartesian_positions_angstrom": [[1.925, 2.841, -16.317], [1.923, 8.694, -16.326], [1.922, 5.768, -16.353], [5.782, 5.768, -16.292], [5.78, 8.674, -16.274], [5.777, 2.866, -16.267], [1.925, 11.543, -16.241], [5.776, 11.552, -16.203], [0.022, 7.161, -14.759], [3.829, 7.162, -14.759], [0.017, 4.387, -14.747], [3.832, 4.384, -14.747], [-0.001, 10.048, -14.64], [0.0, 1.487, -14.643], [3.848, 1.485, -14.642], [3.849, 10.05, -14.635], [5.78, 3.202, -13.188], [5.78, 8.326, -13.196], [5.78, 11.558, -13.169], [1.924, 11.556, -13.161], [1.925, 8.52, -13.115], [1.923, 3.016, -13.123], [1.93, 5.769, -12.991], [3.902, 3.821, -11.681], [7.657, 3.819, -11.677], [3.907, 7.747, -11.674], [7.654, 7.753, -11.671], [3.868, 11.553, -11.565], [7.69, 11.56, -11.561], [3.873, 5.781, -10.334], [7.686, 5.783, -10.333], [3.845, 1.936, -10.219], [0.006, 1.938, -10.212], [0.006, 9.627, -10.202], [3.847, 9.622, -10.207], [1.925, 5.779, -8.951], [5.781, 5.78, -8.906], [5.779, 1.932, -8.86], [5.78, 9.634, -8.854], [1.927, 1.928, -8.851], [1.926, 9.636, -8.846], [1.927, 7.683, -7.52], [5.779, 3.868, -7.506], [1.928, 3.877, -7.52], [5.78, 7.694, -7.506], [5.779, 0.003, -7.49], [1.928, 0.002, -7.483], [3.855, 0.001, -6.13], [3.85, 3.861, -6.144], [3.85, 7.7, -6.145], [-0.001, 0.001, -6.131], [0.003, 3.861, -6.146], [0.003, 7.7, -6.145], [3.854, 1.927, -4.769], [3.854, 5.781, -4.769], [3.854, 9.634, -4.769], [0.0, 1.927, -4.769], [0.0, 5.781, -4.769], [0.0, 9.634, -4.769], [5.781, 9.634, -3.406], [5.781, 1.927, -3.406], [5.781, 5.781, -3.406], [1.927, 9.634, -3.406], [1.927, 1.927, -3.406], [1.927, 5.781, -3.406], [5.781, 0.0, -2.044], [5.781, 3.854, -2.044], [5.781, 7.708, -2.044], [1.927, 0.0, -2.044], [1.927, 3.854, -2.044], [1.927, 7.708, -2.044], [0.0, 7.708, -0.681], [0.0, 0.0, -0.681], [0.0, 3.854, -0.681], [3.854, 7.708, -0.681], [3.854, 0.0, -0.681], [3.854, 3.854, -0.681], [0.0, 9.634, 0.681], [0.0, 1.927, 0.681], [0.0, 5.781, 0.681], [3.854, 9.634, 0.681], [3.854, 1.927, 0.681], [3.854, 5.781, 0.681], [1.927, 5.781, 2.044], [1.927, 9.634, 2.044], [1.927, 1.927, 2.044], [5.781, 5.781, 2.044], [5.781, 9.634, 2.044], [5.781, 1.927, 2.044], [1.927, 7.708, 3.406], [1.927, 0.0, 3.406], [1.927, 3.854, 3.406], [5.781, 7.708, 3.406], [5.781, 0.0, 3.406], [5.781, 3.854, 3.406], [3.854, 3.854, 4.769], [3.854, 7.708, 4.769], [3.854, 0.0, 4.769], [7.708, 3.854, 4.769], [7.708, 7.708, 4.769], [7.708, 0.0, 4.769], [3.847, 5.78, 6.19], [3.847, 9.63, 6.117], [3.846, 1.93, 6.117], [7.714, 5.78, 6.189], [7.716, 9.63, 6.118], [7.716, 1.929, 6.118], [5.781, 1.914, 7.447], [5.78, 9.64, 7.449], [1.928, 1.937, 7.486], [1.928, 9.619, 7.484], [5.781, 5.777, 7.573], [1.926, 5.777, 7.604], [1.927, -0.004, 8.815], [5.782, 11.557, 8.802], [1.927, 7.761, 8.952], [5.781, 7.779, 8.921], [5.781, 3.773, 8.918], [1.926, 3.794, 8.954], [-0.004, 0.002, 10.162], [3.86, 0.003, 10.16], [-0.009, 8.17, 10.274], [3.864, 8.149, 10.279], [-0.012, 3.396, 10.279], [3.865, 3.409, 10.279], [5.785, 5.783, 11.173], [3.882, 9.993, 12.088], [7.686, 9.988, 12.09], [3.884, 1.568, 12.087], [7.684, 1.571, 12.09], [0.063, 7.168, 12.556], [0.057, 4.392, 12.557], [3.802, 7.171, 12.558], [3.806, 4.389, 12.555], [5.787, 11.561, 13.706], [1.93, 11.562, 13.693], [1.93, 8.735, 13.921], [1.93, 2.822, 13.915], [5.788, 8.73, 13.963], [5.788, 2.831, 13.964], [1.933, 5.78, 14.146], [5.785, 5.783, 14.19], [3.847, 1.396, 15.413], [0.018, 1.4, 15.412], [0.019, 10.165, 15.403], [3.846, 10.165, 15.412], [3.854, 4.277, 15.59], [3.855, 7.287, 15.595], [7.719, 4.284, 15.594], [7.718, 7.283, 15.596], [1.929, 8.715, 17.11], [5.792, 8.723, 17.099], [1.927, 11.563, 17.047], [5.793, 11.56, 17.026], [1.931, 2.848, 17.108], [5.788, 2.838, 17.097], [1.934, 5.782, 17.162], [5.786, 5.788, 17.148], [7.712, 10.138, 18.671], [3.862, 10.14, 18.648], [7.711, 1.424, 18.668], [3.863, 1.425, 18.658], [7.71, 4.317, 18.675], [3.864, 4.316, 18.673], [7.713, 7.25, 18.693], [3.862, 7.248, 18.686], [5.771, 11.545, 20.253], [1.949, 11.545, 20.242], [5.778, 2.868, 20.234], [1.943, 2.874, 20.238], [5.778, 5.796, 20.224], [1.943, 5.794, 20.235], [5.77, 8.71, 20.242], [1.951, 8.706, 20.247]]}}, {"contact_face": "(111)", "contact_strains_percent": [3.9, -3.0], "area_angstrom2": 89.1, "formula": "Au71Ga54P48", "electron_barrier_eV": 1.26, "hole_barrier_eV": 0.97, "interface_energy_J_per_m2": 0.68, "k_mesh": [4, 4, 1], "largest_force_eV_per_angstrom": 0.041, "relaxation_settled": true, "thickest_mixed_layer_angstrom": 0.0, "contact_atoms": 71, "contact_atoms_over_3.6_angstrom_from_the_semiconductors": 48, "structure_from_the_learned_potential": {"lattice_angstrom": [[3.854, 7.707, 0.0], [-7.707, 7.707, 0.0], [-2.036, 4.034, 38.065]], "species": ["Au", "Au", "Au", "Au", "Au", "Au", "Au", "Au", "Au", "Au", "Au", "Au", "Au", "Au", "Au", "Au", "Au", "Au", "Au", "Au", "Au", "Au", "Au", "Au", "Ga", "Ga", "Ga", "Ga", "Ga", "Ga", "P", "P", "P", "P", "P", "P", "Ga", "Ga", "Ga", "Ga", "Ga", "Ga", "P", "P", "P", "P", "P", "P", "Ga", "Ga", "Ga", "Ga", "Ga", "Ga", "P", "P", "P", "P", "P", "P", "Ga", "Ga", "Ga", "Ga", "Ga", "Ga", "P", "P", "P", "P", "P", "P", "Ga", "Ga", "Ga", "Ga", "Ga", "Ga", "P", "P", "P", "P", "P", "P", "Ga", "Ga", "Ga", "Ga", "Ga", "Ga", "P", "P", "P", "P", "P", "P", "Ga", "Ga", "Ga", "Ga", "Ga", "Ga", "P", "P", "P", "P", "P", "P", "Ga", "Ga", "Ga", "Ga", "Ga", "Ga", "P", "P", "P", "P", "P", "P", "Ga", "Ga", "Ga", "Ga", "Ga", "Ga", "Au", "Au", "Au", "Au", "Au", "Au", "Au", "Au", "Au", "Au", "Au", "Au", "Au", "Au", "Au", "Au", "Au", "Au", "Au", "Au", "Au", "Au", "Au", "Au", "Au", "Au", "Au", "Au", "Au", "Au", "Au", "Au", "Au", "Au", "Au", "Au", "Au", "Au", "Au", "Au", "Au", "Au", "Au", "Au", "Au", "Au", "Au"], "cartesian_positions_angstrom": [[-2.023, 12.291, -16.192], [1.195, 7.137, -16.193], [-4.609, 7.126, -16.202], [-3.608, 14.876, -16.182], [-1.708, 7.124, -16.177], [-6.164, 9.772, -16.111], [-3.273, 9.678, -16.132], [-2.96, 4.551, -16.132], [-0.442, 9.668, -16.123], [-1.412, 2.043, -16.091], [-4.933, 12.336, -16.088], [-0.083, 4.538, -15.987], [-3.344, 11.404, -13.847], [-0.636, 11.353, -13.821], [0.107, 1.31, -13.802], [-3.192, 6.247, -13.814], [-4.781, 8.812, -13.763], [-0.231, 6.261, -13.78], [1.073, 8.829, -13.707], [2.657, 6.453, -13.708], [-6.058, 6.313, -13.572], [1.574, 3.825, -13.429], [-1.648, 3.771, -13.425], [-1.874, 8.747, -13.405], [-3.702, 7.752, -11.69], [-3.798, 15.31, -11.691], [-0.122, 7.778, -11.658], [-4.237, 11.536, -11.566], [-3.498, 3.851, -11.57], [-0.025, 3.829, -11.51], [-3.814, 5.812, -10.274], [-0.014, 5.827, -10.233], [-3.882, 13.459, -10.226], [-3.88, 9.62, -10.223], [0.006, 1.842, -10.229], [0.033, 9.646, -10.206], [-5.762, 5.763, -8.892], [-1.928, 9.668, -8.864], [-1.925, 5.812, -8.842], [1.906, 5.809, -8.838], [-5.792, 9.594, -8.835], [-1.904, 1.893, -8.828], [1.919, 3.847, -7.513], [-1.918, 3.858, -7.509], [-1.921, 11.573, -7.498], [-5.78, 7.673, -7.495], [-1.93, 7.734, -7.496], [1.927, 7.702, -7.457], [0.01, -0.006, -6.118], [0.002, 3.856, -6.131], [-0.01, 7.711, -6.119], [-3.842, 3.854, -6.132], [-3.853, 7.708, -6.127], [-3.86, 11.565, -6.136], [0.0, 1.927, -4.769], [0.0, 5.781, -4.769], [0.0, 9.634, -4.769], [-3.854, 5.781, -4.769], [-3.854, 9.634, -4.769], [-3.854, 13.488, -4.769], [-5.781, 5.781, -3.406], [-5.781, 9.634, -3.406], [1.927, 5.781, -3.406], [-1.927, 1.927, -3.406], [-1.927, 5.781, -3.406], [-1.927, 9.634, -3.406], [-5.781, 7.708, -2.044], [1.927, 3.854, -2.044], [1.927, 7.708, -2.044], [-1.927, 3.854, -2.044], [-1.927, 7.708, -2.044], [-1.927, 11.561, -2.044], [-3.854, 3.854, -0.681], [-3.854, 7.708, -0.681], [-3.854, 11.561, -0.681], [0.0, 0.0, -0.681], [0.0, 3.854, -0.681], [0.0, 7.708, -0.681], [-3.854, 5.781, 0.681], [-3.854, 9.634, 0.681], [-3.854, 13.488, 0.681], [0.0, 1.927, 0.681], [0.0, 5.781, 0.681], [0.0, 9.634, 0.681], [1.927, 9.634, 2.044], [-1.927, 5.781, 2.044], [-1.927, 9.634, 2.044], [-5.781, 5.781, 2.044], [-5.781, 9.634, 2.044], [1.927, 5.781, 2.044], [-1.927, 3.854, 3.406], [-1.927, 7.708, 3.406], [-1.927, 11.561, 3.406], [-5.781, 7.708, 3.406], [1.927, 3.854, 3.406], [1.927, 7.708, 3.406], [0.0, 0.0, 4.769], [0.0, 3.854, 4.769], [0.0, 7.708, 4.769], [-3.854, 3.854, 4.769], [-3.854, 7.708, 4.769], [-3.854, 11.561, 4.769], [-0.001, 1.925, 6.115], [-0.0, 5.779, 6.158], [-0.014, 9.631, 6.115], [-3.856, 5.781, 6.149], [-3.845, 9.633, 6.115], [-3.857, 13.491, 6.155], [1.916, 9.623, 7.446], [-5.772, 9.642, 7.449], [-1.93, 9.627, 7.482], [-1.933, 5.78, 7.52], [-5.779, 5.786, 7.518], [1.927, 5.789, 7.53], [-1.95, 3.812, 8.849], [-5.765, 7.746, 8.86], [-1.936, 11.544, 8.878], [-5.761, 11.535, 8.874], [1.906, 7.744, 8.888], [-1.922, 7.718, 8.899], [-0.01, 3.578, 10.153], [0.009, 0.294, 10.177], [-0.014, 11.251, 10.227], [-3.851, 7.997, 10.25], [-3.842, 11.292, 10.281], [-0.014, 7.982, 10.302], [0.047, 1.961, 12.057], [-0.296, 9.649, 12.177], [-3.635, 9.624, 12.172], [-1.772, 7.089, 12.322], [-2.192, 12.178, 12.311], [-5.087, 12.23, 12.352], [-0.276, 4.671, 12.377], [-3.137, 4.599, 12.385], [-4.689, 6.971, 12.399], [1.154, 7.063, 12.404], [-3.685, 14.648, 12.416], [-2.027, 8.746, 14.626], [1.2, 3.496, 14.63], [-4.932, 8.71, 14.676], [-1.661, 3.54, 14.671], [-0.695, 11.229, 14.682], [0.879, 8.739, 14.708], [-0.113, 1.0, 14.698], [-3.608, 11.212, 14.689], [2.477, 6.117, 14.786], [-2.295, 13.816, 14.777], [-0.4, 6.153, 14.82], [-3.246, 6.139, 14.812], [2.327, 7.814, 17.137], [-3.754, 12.922, 17.11], [-2.151, 10.362, 17.105], [-0.568, 7.83, 17.152], [1.062, 5.228, 17.149], [-5.054, 10.368, 17.091], [-3.44, 7.815, 17.137], [-1.825, 5.246, 17.181], [-0.229, 2.673, 17.097], [-6.333, 7.801, 17.122], [-4.716, 5.222, 17.14], [0.744, 10.386, 17.112], [0.905, 6.943, 19.555], [-5.188, 12.05, 19.502], [-3.577, 9.47, 19.516], [-1.988, 6.95, 19.592], [-0.373, 4.37, 19.519], [-6.47, 9.476, 19.489], [-4.875, 6.916, 19.54], [-3.269, 4.369, 19.525], [-1.662, 1.792, 19.509], [-3.912, 14.614, 19.506], [-2.308, 12.049, 19.511], [-0.697, 9.488, 19.527]]}, "structure_relaxed_in_r2scan": {"lattice_angstrom": [[3.854, 7.707, 0.0], [-7.707, 7.707, 0.0], [-2.055, 3.985, 37.954]], "species": ["Au", "Au", "Au", "Au", "Au", "Au", "Au", "Au", "Au", "Au", "Au", "Au", "Au", "Au", "Au", "Au", "Au", "Au", "Au", "Au", "Au", "Au", "Au", "Au", "Ga", "Ga", "Ga", "Ga", "Ga", "Ga", "P", "P", "P", "P", "P", "P", "Ga", "Ga", "Ga", "Ga", "Ga", "Ga", "P", "P", "P", "P", "P", "P", "Ga", "Ga", "Ga", "Ga", "Ga", "Ga", "P", "P", "P", "P", "P", "P", "Ga", "Ga", "Ga", "Ga", "Ga", "Ga", "P", "P", "P", "P", "P", "P", "Ga", "Ga", "Ga", "Ga", "Ga", "Ga", "P", "P", "P", "P", "P", "P", "Ga", "Ga", "Ga", "Ga", "Ga", "Ga", "P", "P", "P", "P", "P", "P", "Ga", "Ga", "Ga", "Ga", "Ga", "Ga", "P", "P", "P", "P", "P", "P", "Ga", "Ga", "Ga", "Ga", "Ga", "Ga", "P", "P", "P", "P", "P", "P", "Ga", "Ga", "Ga", "Ga", "Ga", "Ga", "Au", "Au", "Au", "Au", "Au", "Au", "Au", "Au", "Au", "Au", "Au", "Au", "Au", "Au", "Au", "Au", "Au", "Au", "Au", "Au", "Au", "Au", "Au", "Au", "Au", "Au", "Au", "Au", "Au", "Au", "Au", "Au", "Au", "Au", "Au", "Au", "Au", "Au", "Au", "Au", "Au", "Au", "Au", "Au", "Au", "Au", "Au"], "cartesian_positions_angstrom": [[-2.023, 12.331, -16.178], [1.185, 7.145, -16.175], [-4.606, 7.143, -16.184], [-3.601, 14.907, -16.149], [-1.708, 7.124, -16.166], [-6.152, 9.809, -16.102], [-3.263, 9.682, -16.11], [-2.95, 4.56, -16.125], [-0.436, 9.674, -16.132], [-1.425, 2.057, -16.082], [-4.925, 12.381, -16.052], [-0.072, 4.537, -15.954], [-3.321, 11.384, -13.852], [-0.64, 11.318, -13.834], [0.067, 1.387, -13.795], [-3.222, 6.233, -13.837], [-4.807, 8.814, -13.766], [-0.253, 6.264, -13.789], [1.036, 8.831, -13.721], [2.645, 6.511, -13.703], [-6.068, 6.331, -13.527], [1.609, 3.846, -13.414], [-1.65, 3.778, -13.422], [-1.906, 8.725, -13.317], [-3.729, 7.719, -11.703], [-3.761, 15.311, -11.713], [-0.131, 7.76, -11.66], [-4.26, 11.541, -11.582], [-3.464, 3.841, -11.594], [-0.015, 3.829, -11.528], [-3.816, 5.796, -10.276], [-0.01, 5.823, -10.226], [-3.88, 13.461, -10.231], [-3.888, 9.61, -10.242], [0.01, 1.836, -10.236], [0.038, 9.638, -10.214], [-5.764, 5.756, -8.9], [-1.932, 9.66, -8.886], [-1.925, 5.806, -8.849], [1.91, 5.807, -8.844], [-5.79, 9.587, -8.845], [-1.9, 1.884, -8.84], [1.92, 3.843, -7.513], [-1.916, 3.851, -7.51], [-1.922, 11.564, -7.503], [-5.779, 7.669, -7.496], [-1.931, 7.734, -7.5], [1.928, 7.699, -7.456], [0.01, -0.006, -6.125], [0.003, 3.854, -6.138], [-0.012, 7.71, -6.127], [-3.843, 3.852, -6.142], [-3.853, 7.706, -6.135], [-3.86, 11.563, -6.145], [0.0, 1.927, -4.769], [0.0, 5.781, -4.769], [0.0, 9.634, -4.769], [-3.854, 5.781, -4.769], [-3.854, 9.634, -4.769], [-3.854, 13.488, -4.769], [-5.781, 5.781, -3.406], [-5.781, 9.634, -3.406], [1.927, 5.781, -3.406], [-1.927, 1.927, -3.406], [-1.927, 5.781, -3.406], [-1.927, 9.634, -3.406], [-5.781, 7.708, -2.044], [1.927, 3.854, -2.044], [1.927, 7.708, -2.044], [-1.927, 3.854, -2.044], [-1.927, 7.708, -2.044], [-1.927, 11.561, -2.044], [-3.854, 3.854, -0.681], [-3.854, 7.708, -0.681], [-3.854, 11.561, -0.681], [0.0, 0.0, -0.681], [0.0, 3.854, -0.681], [0.0, 7.708, -0.681], [-3.854, 5.781, 0.681], [-3.854, 9.634, 0.681], [-3.854, 13.488, 0.681], [0.0, 1.927, 0.681], [0.0, 5.781, 0.681], [0.0, 9.634, 0.681], [1.927, 9.634, 2.044], [-1.927, 5.781, 2.044], [-1.927, 9.634, 2.044], [-5.781, 5.781, 2.044], [-5.781, 9.634, 2.044], [1.927, 5.781, 2.044], [-1.927, 3.854, 3.406], [-1.927, 7.708, 3.406], [-1.927, 11.561, 3.406], [-5.781, 7.708, 3.406], [1.927, 3.854, 3.406], [1.927, 7.708, 3.406], [0.0, 0.0, 4.769], [0.0, 3.854, 4.769], [0.0, 7.708, 4.769], [-3.854, 3.854, 4.769], [-3.854, 7.708, 4.769], [-3.854, 11.561, 4.769], [-0.002, 1.927, 6.121], [0.0, 5.78, 6.153], [-0.012, 9.633, 6.122], [-3.856, 5.782, 6.144], [-3.849, 9.636, 6.12], [-3.856, 13.493, 6.151], [1.916, 9.621, 7.462], [-5.774, 9.644, 7.465], [-1.932, 9.634, 7.49], [-1.934, 5.78, 7.52], [-5.779, 5.79, 7.519], [1.927, 5.79, 7.531], [-1.952, 3.821, 8.848], [-5.76, 7.741, 8.86], [-1.942, 11.555, 8.883], [-5.76, 11.548, 8.878], [1.901, 7.732, 8.892], [-1.92, 7.718, 8.891], [-0.012, 3.595, 10.175], [0.009, 0.284, 10.192], [-0.017, 11.254, 10.23], [-3.84, 7.98, 10.26], [-3.845, 11.308, 10.295], [-0.022, 7.976, 10.311], [0.069, 1.956, 12.054], [-0.334, 9.669, 12.161], [-3.596, 9.625, 12.167], [-1.764, 7.082, 12.332], [-2.176, 12.162, 12.353], [-5.077, 12.226, 12.378], [-0.276, 4.668, 12.411], [-3.131, 4.596, 12.404], [-4.682, 6.979, 12.418], [1.155, 7.073, 12.429], [-3.672, 14.643, 12.439], [-2.034, 8.757, 14.598], [1.222, 3.488, 14.629], [-4.944, 8.713, 14.674], [-1.657, 3.544, 14.688], [-0.695, 11.232, 14.693], [0.881, 8.748, 14.707], [-0.114, 1.004, 14.708], [-3.6, 11.214, 14.717], [2.475, 6.128, 14.801], [-2.283, 13.833, 14.8], [-0.403, 6.164, 14.848], [-3.237, 6.141, 14.832], [2.324, 7.82, 17.116], [-3.748, 12.918, 17.082], [-2.145, 10.358, 17.088], [-0.577, 7.845, 17.11], [1.07, 5.214, 17.12], [-5.053, 10.365, 17.074], [-3.445, 7.817, 17.101], [-1.815, 5.24, 17.163], [-0.227, 2.68, 17.088], [-6.336, 7.799, 17.11], [-4.71, 5.214, 17.114], [0.75, 10.388, 17.097], [0.911, 6.939, 19.496], [-5.188, 12.043, 19.449], [-3.57, 9.444, 19.462], [-1.985, 6.933, 19.531], [-0.372, 4.368, 19.48], [-6.464, 9.461, 19.434], [-4.88, 6.899, 19.473], [-3.27, 4.358, 19.485], [-1.667, 1.785, 19.452], [-3.92, 14.599, 19.466], [-2.312, 12.032, 19.449], [-0.698, 9.462, 19.476]]}}, {"contact_face": "(100)", "contact_strains_percent": [-1.5, -1.5], "area_angstrom2": 74.3, "formula": "Au63Ga45P40", "electron_barrier_eV": 1.38, "hole_barrier_eV": 0.85, "interface_energy_J_per_m2": 0.7, "k_mesh": [4, 4, 1], "largest_force_eV_per_angstrom": 0.047, "relaxation_settled": true, "thickest_mixed_layer_angstrom": 0.0, "contact_atoms": 63, "contact_atoms_over_3.6_angstrom_from_the_semiconductors": 45, "structure_from_the_learned_potential": {"lattice_angstrom": [[3.854, 7.707, 0.0], [-7.707, 3.854, 0.0], [-1.768, 4.625, 38.858]], "species": ["Au", "Au", "Au", "Au", "Au", "Au", "Au", "Au", "Au", "Au", "Au", "Au", "Au", "Au", "Au", "Au", "Au", "Au", "Ga", "Ga", "Ga", "Ga", "Ga", "P", "P", "P", "P", "P", "Ga", "Ga", "Ga", "Ga", "Ga", "P", "P", "P", "P", "P", "Ga", "Ga", "Ga", "Ga", "Ga", "P", "P", "P", "P", "P", "Ga", "Ga", "Ga", "Ga", "Ga", "P", "P", "P", "P", "P", "Ga", "Ga", "Ga", "Ga", "Ga", "P", "P", "P", "P", "P", "Ga", "Ga", "Ga", "Ga", "Ga", "P", "P", "P", "P", "P", "Ga", "Ga", "Ga", "Ga", "Ga", "P", "P", "P", "P", "P", "Ga", "Ga", "Ga", "Ga", "Ga", "P", "P", "P", "P", "P", "Ga", "Ga", "Ga", "Ga", "Ga", "Au", "Au", "Au", "Au", "Au", "Au", "Au", "Au", "Au", "Au", "Au", "Au", "Au", "Au", "Au", "Au", "Au", "Au", "Au", "Au", "Au", "Au", "Au", "Au", "Au", "Au", "Au", "Au", "Au", "Au", "Au", "Au", "Au", "Au", "Au", "Au", "Au", "Au", "Au", "Au", "Au", "Au", "Au", "Au", "Au"], "cartesian_positions_angstrom": [[-1.285, 4.553, -15.904], [1.258, 3.132, -15.898], [-2.6, 8.31, -15.855], [-5.142, 3.221, -15.853], [2.5, 5.738, -15.841], [-2.529, 1.95, -15.841], [-3.87, 5.767, -15.778], [-0.0, 7.09, -15.786], [-0.034, 0.6, -15.782], [-0.591, 9.148, -13.784], [-3.287, 10.096, -13.786], [-2.944, 4.012, -13.721], [0.534, 5.186, -13.735], [-4.791, 7.529, -13.714], [-0.563, 2.511, -13.727], [1.918, 7.698, -13.435], [-5.775, 4.821, -13.306], [-1.955, 6.723, -13.297], [-0.009, 0.057, -11.724], [0.001, 7.644, -11.717], [0.006, 3.85, -11.632], [-4.069, 3.918, -11.546], [-3.66, 7.636, -11.544], [-3.809, 9.653, -10.287], [-0.04, 9.61, -10.286], [0.006, 1.93, -10.234], [-0.0, 5.77, -10.232], [-3.852, 5.775, -10.118], [-1.957, 1.941, -8.898], [1.963, 5.77, -8.896], [-1.925, 9.634, -8.861], [-5.8, 5.793, -8.803], [-1.904, 5.766, -8.803], [1.928, 7.709, -7.536], [1.926, 3.875, -7.485], [-1.924, 3.831, -7.482], [-1.919, 7.715, -7.486], [-5.789, 3.844, -7.485], [0.014, 7.709, -6.135], [-3.858, 3.854, -6.126], [-3.848, 7.709, -6.126], [-0.012, 0.0, -6.135], [0.002, 3.854, -6.121], [-3.854, 1.927, -4.769], [-3.854, 5.781, -4.769], [-3.854, 9.634, -4.769], [0.0, 1.927, -4.769], [0.0, 5.781, -4.769], [1.927, 5.781, -3.406], [-1.927, 1.927, -3.406], [-1.927, 5.781, -3.406], [-1.927, 9.634, -3.406], [-5.781, 5.781, -3.406], [1.927, 7.708, -2.044], [-1.927, 3.854, -2.044], [-1.927, 7.708, -2.044], [-5.781, 3.854, -2.044], [1.927, 3.854, -2.044], [-3.854, 7.708, -0.681], [0.0, 0.0, -0.681], [0.0, 3.854, -0.681], [0.0, 7.708, -0.681], [-3.854, 3.854, -0.681], [-3.854, 9.634, 0.681], [0.0, 1.927, 0.681], [0.0, 5.781, 0.681], [0.0, 9.634, 0.681], [-3.854, 5.781, 0.681], [-1.927, 5.781, 2.044], [-1.927, 9.634, 2.044], [-5.781, 5.781, 2.044], [1.927, 5.781, 2.044], [-1.927, 1.927, 2.044], [-1.927, 7.708, 3.406], [-5.781, 3.854, 3.406], [1.927, 3.854, 3.406], [1.927, 7.708, 3.406], [-1.927, 3.854, 3.406], [0.0, 3.854, 4.769], [0.0, 7.708, 4.769], [-3.854, 3.854, 4.769], [-3.854, 7.708, 4.769], [-3.854, 11.561, 4.769], [0.016, 5.78, 6.149], [-0.01, 9.628, 6.135], [-3.834, 5.787, 6.132], [-3.873, 9.63, 6.13], [-0.016, 1.928, 6.118], [-5.787, 5.803, 7.448], [-1.954, 9.593, 7.479], [-1.932, 1.928, 7.496], [-1.906, 5.773, 7.512], [1.94, 5.806, 7.539], [-5.794, 3.85, 8.763], [-1.883, 3.84, 8.88], [1.929, 3.845, 8.882], [1.894, 7.748, 8.916], [-1.936, 7.689, 8.906], [-3.883, 3.826, 10.136], [0.041, 0.196, 10.176], [-3.876, 7.368, 10.268], [0.048, 3.914, 10.357], [-0.049, 7.781, 10.388], [0.635, 1.953, 11.953], [-0.635, 9.869, 11.964], [-4.136, 5.413, 12.001], [0.009, 5.859, 12.082], [-3.549, 10.543, 12.305], [-1.729, 3.51, 12.293], [-5.206, 8.281, 12.318], [-2.352, 7.614, 12.399], [1.667, 8.292, 12.397], [-5.581, 4.044, 14.128], [0.604, 3.92, 14.334], [-1.9, 5.351, 14.412], [-0.437, 7.811, 14.426], [2.075, 6.399, 14.468], [-0.508, 1.311, 14.527], [-3.119, 2.694, 14.533], [-4.446, 6.62, 14.533], [-2.985, 9.164, 14.638], [-3.684, 11.028, 16.634], [-1.095, 9.766, 16.644], [1.426, 8.411, 16.617], [-5.028, 8.463, 16.65], [-2.412, 7.185, 16.637], [0.119, 5.862, 16.572], [-6.335, 5.9, 16.571], [-3.766, 4.646, 16.564], [-1.183, 3.336, 16.588], [-3.051, 9.118, 18.76], [-0.487, 7.797, 18.761], [2.063, 6.521, 18.755], [-4.371, 6.548, 18.736], [-1.802, 5.246, 18.727], [0.756, 3.96, 18.749], [-5.631, 3.995, 18.736], [-3.068, 2.687, 18.741], [-0.509, 1.397, 18.74], [-2.425, 7.171, 20.861], [0.133, 5.852, 20.894], [-4.991, 8.483, 20.88], [-3.715, 4.621, 20.888], [-1.172, 3.318, 20.887], [-6.27, 5.906, 20.891], [-1.137, 9.766, 20.868], [1.422, 8.441, 20.882], [-3.707, 11.069, 20.881]]}, "structure_relaxed_in_r2scan": {"lattice_angstrom": [[3.854, 7.707, 0.0], [-7.707, 3.854, 0.0], [-1.786, 4.625, 38.797]], "species": ["Au", "Au", "Au", "Au", "Au", "Au", "Au", "Au", "Au", "Au", "Au", "Au", "Au", "Au", "Au", "Au", "Au", "Au", "Ga", "Ga", "Ga", "Ga", "Ga", "P", "P", "P", "P", "P", "Ga", "Ga", "Ga", "Ga", "Ga", "P", "P", "P", "P", "P", "Ga", "Ga", "Ga", "Ga", "Ga", "P", "P", "P", "P", "P", "Ga", "Ga", "Ga", "Ga", "Ga", "P", "P", "P", "P", "P", "Ga", "Ga", "Ga", "Ga", "Ga", "P", "P", "P", "P", "P", "Ga", "Ga", "Ga", "Ga", "Ga", "P", "P", "P", "P", "P", "Ga", "Ga", "Ga", "Ga", "Ga", "P", "P", "P", "P", "P", "Ga", "Ga", "Ga", "Ga", "Ga", "P", "P", "P", "P", "P", "Ga", "Ga", "Ga", "Ga", "Ga", "Au", "Au", "Au", "Au", "Au", "Au", "Au", "Au", "Au", "Au", "Au", "Au", "Au", "Au", "Au", "Au", "Au", "Au", "Au", "Au", "Au", "Au", "Au", "Au", "Au", "Au", "Au", "Au", "Au", "Au", "Au", "Au", "Au", "Au", "Au", "Au", "Au", "Au", "Au", "Au", "Au", "Au", "Au", "Au", "Au"], "cartesian_positions_angstrom": [[-1.283, 4.572, -15.936], [1.26, 3.114, -15.933], [-2.588, 8.302, -15.852], [-5.141, 3.226, -15.866], [2.501, 5.732, -15.822], [-2.516, 1.956, -15.833], [-3.868, 5.767, -15.759], [0.021, 7.107, -15.787], [-0.03, 0.585, -15.763], [-0.582, 9.171, -13.81], [-3.281, 10.07, -13.797], [-2.876, 4.047, -13.719], [0.484, 5.193, -13.752], [-4.856, 7.498, -13.715], [-0.524, 2.506, -13.736], [1.916, 7.706, -13.412], [-5.773, 4.768, -13.266], [-1.948, 6.768, -13.245], [-0.034, 0.049, -11.718], [0.013, 7.66, -11.711], [-0.007, 3.852, -11.635], [-4.041, 3.91, -11.561], [-3.685, 7.639, -11.562], [-3.821, 9.648, -10.285], [-0.037, 9.617, -10.277], [-0.001, 1.924, -10.232], [0.0, 5.78, -10.234], [-3.858, 5.775, -10.125], [-1.956, 1.939, -8.893], [1.956, 5.768, -8.894], [-1.93, 9.633, -8.869], [-5.805, 5.789, -8.811], [-1.907, 5.768, -8.815], [1.926, 7.707, -7.53], [1.925, 3.871, -7.485], [-1.926, 3.837, -7.484], [-1.922, 7.715, -7.489], [-5.789, 3.843, -7.487], [0.011, 7.708, -6.139], [-3.859, 3.853, -6.13], [-3.85, 7.707, -6.13], [-0.013, -0.001, -6.138], [0.0, 3.854, -6.125], [-3.854, 1.927, -4.769], [-3.854, 5.781, -4.769], [-3.854, 9.634, -4.769], [0.0, 1.927, -4.769], [0.0, 5.781, -4.769], [1.927, 5.781, -3.406], [-1.927, 1.927, -3.406], [-1.927, 5.781, -3.406], [-1.927, 9.634, -3.406], [-5.781, 5.781, -3.406], [1.927, 7.708, -2.044], [-1.927, 3.854, -2.044], [-1.927, 7.708, -2.044], [-5.781, 3.854, -2.044], [1.927, 3.854, -2.044], [-3.854, 7.708, -0.681], [0.0, 0.0, -0.681], [0.0, 3.854, -0.681], [0.0, 7.708, -0.681], [-3.854, 3.854, -0.681], [-3.854, 9.634, 0.681], [0.0, 1.927, 0.681], [0.0, 5.781, 0.681], [0.0, 9.634, 0.681], [-3.854, 5.781, 0.681], [-1.927, 5.781, 2.044], [-1.927, 9.634, 2.044], [-5.781, 5.781, 2.044], [1.927, 5.781, 2.044], [-1.927, 1.927, 2.044], [-1.927, 7.708, 3.406], [-5.781, 3.854, 3.406], [1.927, 3.854, 3.406], [1.927, 7.708, 3.406], [-1.927, 3.854, 3.406], [0.0, 3.854, 4.769], [0.0, 7.708, 4.769], [-3.854, 3.854, 4.769], [-3.854, 7.708, 4.769], [-3.854, 11.561, 4.769], [0.018, 5.782, 6.145], [-0.008, 9.631, 6.136], [-3.84, 5.788, 6.131], [-3.871, 9.633, 6.129], [-0.013, 1.928, 6.121], [-5.787, 5.802, 7.46], [-1.953, 9.606, 7.482], [-1.933, 1.93, 7.501], [-1.909, 5.78, 7.504], [1.941, 5.808, 7.539], [-5.788, 3.855, 8.78], [-1.894, 3.851, 8.868], [1.923, 3.857, 8.882], [1.901, 7.749, 8.917], [-1.929, 7.696, 8.892], [-3.875, 3.824, 10.16], [0.04, 0.206, 10.195], [-3.864, 7.385, 10.256], [0.027, 3.898, 10.334], [-0.042, 7.77, 10.367], [0.546, 1.96, 11.951], [-0.528, 9.815, 11.944], [-4.136, 5.494, 11.978], [-0.005, 5.854, 12.049], [-3.531, 10.443, 12.277], [-1.784, 3.562, 12.318], [-5.227, 8.257, 12.355], [-2.347, 7.68, 12.427], [1.741, 8.222, 12.465], [-5.555, 4.043, 13.99], [0.564, 3.911, 14.318], [-1.9, 5.378, 14.432], [-0.409, 7.805, 14.427], [2.077, 6.359, 14.523], [-0.459, 1.284, 14.571], [-3.133, 2.694, 14.558], [-4.468, 6.604, 14.565], [-2.95, 9.188, 14.692], [-3.691, 11.026, 16.666], [-1.071, 9.766, 16.664], [1.428, 8.405, 16.619], [-5.006, 8.461, 16.667], [-2.416, 7.179, 16.639], [0.115, 5.847, 16.574], [-6.343, 5.902, 16.589], [-3.764, 4.647, 16.57], [-1.174, 3.328, 16.584], [-3.039, 9.129, 18.748], [-0.49, 7.78, 18.738], [2.056, 6.518, 18.748], [-4.37, 6.547, 18.716], [-1.809, 5.24, 18.716], [0.764, 3.958, 18.731], [-5.622, 3.998, 18.72], [-3.07, 2.684, 18.726], [-0.516, 1.397, 18.733], [-2.439, 7.176, 20.816], [0.125, 5.839, 20.843], [-4.989, 8.485, 20.834], [-3.713, 4.618, 20.856], [-1.177, 3.315, 20.846], [-6.267, 5.908, 20.853], [-1.134, 9.758, 20.82], [1.413, 8.443, 20.843], [-3.712, 11.086, 20.838]]}}, {"contact_face": "(110)", "contact_strains_percent": [4.5, -1.5], "area_angstrom2": 74.3, "formula": "Au51Ga45P40", "electron_barrier_eV": 1.42, "hole_barrier_eV": 0.82, "interface_energy_J_per_m2": 0.79, "k_mesh": [4, 4, 1], "largest_force_eV_per_angstrom": 0.054, "relaxation_settled": true, "thickest_mixed_layer_angstrom": 2.2, "contact_atoms": 51, "contact_atoms_over_3.6_angstrom_from_the_semiconductors": 30, "structure_from_the_learned_potential": {"lattice_angstrom": [[3.854, 7.707, 0.0], [-7.707, 3.854, 0.0], [-1.161, 3.77, 36.341]], "species": ["Au", "Au", "Au", "Au", "Au", "Au", "Au", "Au", "Au", "Au", "Au", "Au", "Au", "Au", "Au", "Ga", "Ga", "Ga", "Ga", "Ga", "P", "P", "P", "P", "P", "Ga", "Ga", "Ga", "Ga", "Ga", "P", "P", "P", "P", "P", "Ga", "Ga", "Ga", "Ga", "Ga", "P", "P", "P", "P", "P", "Ga", "Ga", "Ga", "Ga", "Ga", "P", "P", "P", "P", "P", "Ga", "Ga", "Ga", "Ga", "Ga", "P", "P", "P", "P", "P", "Ga", "Ga", "Ga", "Ga", "Ga", "P", "P", "P", "P", "P", "Ga", "Ga", "Ga", "Ga", "Ga", "P", "P", "P", "P", "P", "Ga", "Ga", "Ga", "Ga", "Ga", "P", "P", "P", "P", "P", "Ga", "Ga", "Au", "Ga", "Ga", "Au", "Au", "Au", "Au", "Au", "Au", "Ga", "Au", "Au", "Au", "Au", "Au", "Au", "Au", "Au", "Au", "Au", "Au", "Au", "Au", "Au", "Au", "Au", "Au", "Au", "Au", "Au", "Au", "Au", "Au", "Au", "Au", "Au", "Au", "Au", "Au"], "cartesian_positions_angstrom": [[-1.302, 3.688, -15.697], [-6.272, 6.496, -15.781], [0.286, 7.583, -15.528], [3.007, 6.465, -15.552], [-2.048, 9.269, -15.467], [-3.855, 5.046, -15.355], [-4.101, 7.826, -14.279], [-0.365, 1.304, -14.272], [-3.472, 2.338, -14.104], [0.666, 5.046, -14.109], [-5.765, 3.804, -13.375], [-1.564, 7.523, -13.245], [-1.972, 4.514, -13.144], [1.677, 7.427, -13.106], [-6.012, 6.575, -12.848], [3.788, 7.746, -11.733], [-3.887, 3.808, -11.668], [-3.69, 7.642, -11.736], [-0.115, 3.974, -11.582], [-0.015, 7.684, -11.339], [-3.833, 9.617, -10.36], [-0.022, 1.948, -10.28], [-3.852, 5.76, -10.272], [-3.852, 1.973, -10.172], [0.021, 5.751, -10.066], [-5.788, 5.796, -8.898], [-1.904, 1.941, -8.837], [-1.968, 9.65, -8.881], [2.02, 5.761, -8.852], [-1.972, 5.761, -8.813], [1.951, 7.7, -7.502], [-5.8, 3.868, -7.518], [-1.943, 7.721, -7.502], [-5.759, 7.695, -7.495], [-1.933, 3.845, -7.459], [0.004, 7.706, -6.146], [-3.874, 3.851, -6.132], [-3.848, 7.705, -6.122], [0.006, 0.006, -6.128], [0.013, 3.858, -6.13], [-3.854, 1.927, -4.769], [-3.854, 5.781, -4.769], [-3.854, 9.634, -4.769], [0.0, 1.927, -4.769], [0.0, 5.781, -4.769], [1.927, 5.781, -3.406], [-1.927, 1.927, -3.406], [-1.927, 5.781, -3.406], [-1.927, 9.634, -3.406], [-5.781, 5.781, -3.406], [1.927, 7.708, -2.044], [-1.927, 3.854, -2.044], [-1.927, 7.708, -2.044], [-5.781, 3.854, -2.044], [1.927, 3.854, -2.044], [-3.854, 7.708, -0.681], [0.0, 0.0, -0.681], [0.0, 3.854, -0.681], [0.0, 7.708, -0.681], [-3.854, 3.854, -0.681], [-3.854, 9.634, 0.681], [0.0, 1.927, 0.681], [0.0, 5.781, 0.681], [0.0, 9.634, 0.681], [-3.854, 5.781, 0.681], [-1.927, 5.781, 2.044], [-1.927, 9.634, 2.044], [-5.781, 5.781, 2.044], [1.927, 5.781, 2.044], [-1.927, 1.927, 2.044], [-1.927, 7.708, 3.406], [-5.781, 3.854, 3.406], [1.927, 3.854, 3.406], [1.927, 7.708, 3.406], [-1.927, 3.854, 3.406], [0.0, 3.854, 4.769], [0.0, 7.708, 4.769], [-3.854, 3.854, 4.769], [-3.854, 7.708, 4.769], [-3.854, 11.561, 4.769], [-0.005, 5.779, 6.126], [0.019, 9.646, 6.124], [-3.891, 5.774, 6.146], [-3.868, 9.632, 6.13], [0.03, 1.921, 6.12], [-1.922, 9.694, 7.462], [-1.947, 5.759, 7.469], [-1.882, 1.968, 7.47], [1.91, 5.754, 7.507], [-5.802, 5.732, 7.564], [-1.941, 7.733, 8.776], [1.911, 7.734, 8.815], [-1.852, 3.869, 8.855], [1.897, 3.823, 8.935], [-5.803, 3.808, 8.958], [-0.022, 7.674, 10.12], [-3.837, 7.977, 10.142], [-3.787, 3.607, 10.221], [3.764, 7.566, 10.244], [-0.022, 4.119, 10.345], [-1.707, 2.732, 11.84], [-4.633, 9.577, 11.899], [0.094, 6.05, 11.973], [-0.254, 9.068, 12.225], [0.514, 1.177, 12.265], [-2.595, 7.491, 12.27], [-4.808, 3.956, 12.448], [-4.855, 6.365, 13.43], [-2.326, 4.981, 13.454], [2.002, 7.748, 13.472], [0.36, 3.771, 13.51], [-2.582, 10.093, 13.704], [-5.109, 8.963, 14.785], [-0.026, 6.356, 14.85], [-1.94, 2.464, 14.898], [-7.035, 5.098, 15.069], [-4.437, 3.751, 15.08], [-2.574, 7.585, 15.043], [-2.9, 10.202, 16.506], [-4.812, 6.375, 16.465], [2.276, 7.644, 16.357], [0.378, 3.816, 16.413], [-0.31, 8.882, 16.331], [-2.224, 5.032, 16.386], [-5.125, 8.94, 17.883], [-7.027, 5.096, 17.939], [0.034, 6.365, 17.744], [-1.911, 2.507, 17.809], [-2.552, 7.598, 17.843], [-4.51, 3.755, 17.93], [0.369, 3.835, 19.346], [2.347, 7.722, 19.254], [-2.23, 4.978, 19.277], [-0.319, 8.939, 19.291], [-4.794, 6.332, 19.366], [-2.969, 10.102, 19.416]]}, "structure_relaxed_in_r2scan": {"lattice_angstrom": [[3.854, 7.707, 0.0], [-7.707, 3.854, 0.0], [-1.145, 3.722, 36.262]], "species": ["Au", "Au", "Au", "Au", "Au", "Au", "Au", "Au", "Au", "Au", "Au", "Au", "Au", "Au", "Au", "Ga", "Ga", "Ga", "Ga", "Ga", "P", "P", "P", "P", "P", "Ga", "Ga", "Ga", "Ga", "Ga", "P", "P", "P", "P", "P", "Ga", "Ga", "Ga", "Ga", "Ga", "P", "P", "P", "P", "P", "Ga", "Ga", "Ga", "Ga", "Ga", "P", "P", "P", "P", "P", "Ga", "Ga", "Ga", "Ga", "Ga", "P", "P", "P", "P", "P", "Ga", "Ga", "Ga", "Ga", "Ga", "P", "P", "P", "P", "P", "Ga", "Ga", "Ga", "Ga", "Ga", "P", "P", "P", "P", "P", "Ga", "Ga", "Ga", "Ga", "Ga", "P", "P", "P", "P", "P", "Ga", "Ga", "Au", "Ga", "Ga", "Au", "Au", "Au", "Au", "Au", "Au", "Ga", "Au", "Au", "Au", "Au", "Au", "Au", "Au", "Au", "Au", "Au", "Au", "Au", "Au", "Au", "Au", "Au", "Au", "Au", "Au", "Au", "Au", "Au", "Au", "Au", "Au", "Au", "Au", "Au", "Au"], "cartesian_positions_angstrom": [[-1.292, 3.679, -15.673], [-6.23, 6.552, -15.819], [0.249, 7.583, -15.488], [2.993, 6.492, -15.534], [-2.048, 9.325, -15.434], [-3.856, 5.048, -15.328], [-4.095, 7.819, -14.333], [-0.282, 1.311, -14.315], [-3.48, 2.341, -14.083], [0.655, 5.071, -14.1], [-5.758, 3.801, -13.333], [-1.584, 7.503, -13.242], [-1.987, 4.522, -13.136], [1.704, 7.499, -13.11], [-6.001, 6.615, -12.85], [3.795, 7.74, -11.712], [-3.879, 3.805, -11.636], [-3.68, 7.633, -11.751], [-0.134, 3.959, -11.587], [-0.018, 7.664, -11.355], [-3.839, 9.603, -10.364], [-0.034, 1.938, -10.271], [-3.86, 5.761, -10.267], [-3.854, 1.956, -10.174], [0.018, 5.738, -10.075], [-5.798, 5.795, -8.905], [-1.913, 1.927, -8.837], [-1.975, 9.642, -8.891], [2.015, 5.753, -8.862], [-1.971, 5.757, -8.822], [1.946, 7.692, -7.502], [-5.799, 3.864, -7.523], [-1.942, 7.716, -7.506], [-5.761, 7.692, -7.495], [-1.936, 3.84, -7.465], [0.0, 7.704, -6.147], [-3.878, 3.849, -6.135], [-3.849, 7.703, -6.125], [0.005, 0.005, -6.131], [0.011, 3.857, -6.132], [-3.854, 1.927, -4.769], [-3.854, 5.781, -4.769], [-3.854, 9.634, -4.769], [0.0, 1.927, -4.769], [0.0, 5.781, -4.769], [1.927, 5.781, -3.406], [-1.927, 1.927, -3.406], [-1.927, 5.781, -3.406], [-1.927, 9.634, -3.406], [-5.781, 5.781, -3.406], [1.927, 7.708, -2.044], [-1.927, 3.854, -2.044], [-1.927, 7.708, -2.044], [-5.781, 3.854, -2.044], [1.927, 3.854, -2.044], [-3.854, 7.708, -0.681], [0.0, 0.0, -0.681], [0.0, 3.854, -0.681], [0.0, 7.708, -0.681], [-3.854, 3.854, -0.681], [-3.854, 9.634, 0.681], [0.0, 1.927, 0.681], [0.0, 5.781, 0.681], [0.0, 9.634, 0.681], [-3.854, 5.781, 0.681], [-1.927, 5.781, 2.044], [-1.927, 9.634, 2.044], [-5.781, 5.781, 2.044], [1.927, 5.781, 2.044], [-1.927, 1.927, 2.044], [-1.927, 7.708, 3.406], [-5.781, 3.854, 3.406], [1.927, 3.854, 3.406], [1.927, 7.708, 3.406], [-1.927, 3.854, 3.406], [0.0, 3.854, 4.769], [0.0, 7.708, 4.769], [-3.854, 3.854, 4.769], [-3.854, 7.708, 4.769], [-3.854, 11.561, 4.769], [-0.007, 5.781, 6.134], [0.02, 9.646, 6.13], [-3.892, 5.772, 6.147], [-3.866, 9.633, 6.137], [0.033, 1.918, 6.118], [-1.918, 9.687, 7.472], [-1.957, 5.769, 7.474], [-1.878, 1.958, 7.467], [1.911, 5.758, 7.516], [-5.802, 5.721, 7.567], [-1.946, 7.733, 8.795], [1.918, 7.745, 8.82], [-1.826, 3.865, 8.836], [1.905, 3.809, 8.926], [-5.813, 3.803, 8.967], [-0.016, 7.642, 10.124], [-3.851, 8.013, 10.146], [-3.772, 3.585, 10.183], [3.764, 7.544, 10.26], [-0.006, 4.172, 10.306], [-1.697, 2.753, 11.833], [-4.609, 9.59, 11.912], [0.079, 6.028, 11.977], [-0.266, 9.069, 12.221], [0.499, 1.186, 12.284], [-2.593, 7.47, 12.27], [-4.826, 3.976, 12.415], [-4.87, 6.37, 13.46], [-2.345, 4.961, 13.467], [1.99, 7.766, 13.482], [0.326, 3.771, 13.569], [-2.538, 10.082, 13.743], [-5.111, 8.983, 14.764], [-0.038, 6.365, 14.833], [-1.938, 2.462, 14.922], [-7.023, 5.11, 15.105], [-4.441, 3.796, 15.111], [-2.594, 7.585, 15.055], [-2.903, 10.208, 16.529], [-4.801, 6.387, 16.47], [2.276, 7.638, 16.321], [0.376, 3.829, 16.428], [-0.322, 8.907, 16.287], [-2.224, 5.043, 16.379], [-5.139, 8.934, 17.854], [-7.006, 5.104, 17.925], [0.031, 6.391, 17.672], [-1.908, 2.509, 17.766], [-2.544, 7.614, 17.822], [-4.515, 3.756, 17.928], [0.38, 3.834, 19.319], [2.377, 7.743, 19.145], [-2.227, 4.954, 19.216], [-0.32, 8.94, 19.246], [-4.779, 6.325, 19.331], [-2.988, 10.067, 19.415]]}}], "notes_on_the_results": {"notes": ["the chemical potentials given are in the middle of the range that the two crystals allow; the search could add or remove atoms at those, as if from a reservoir, and the interface energy includes what that gained; had the two crystals been their only source, with pure elements left over, the same cells would give about 0.9 J/m², or less if those elements reacted in turn", "in 1 of its 4 cells the two crystals have mixed, so the interface isn't abrupt: the barrier there is that of the mixed layer found, and not of the contact's own crystal and face, and the interface energy includes the heat of that reaction, as far as this thin cell and short search let it go"]}, "run_times": ["structure search with the learned potential PET-MAD, 7 runs (83 to 174 atoms): 387 to 954 s each on 16 vCPUs (AMD EPYC).", "r²SCAN relaxation in our DFT code, 4 runs (136 to 174 atoms): 125 to 613 s each on 16 vCPUs (AMD EPYC, Intel Xeon).", "r²SCAN single point in our DFT code (174 atoms): 1,066 s on 16 vCPUs (AMD EPYC).", "r²SCAN single point in our DFT code (173 atoms): 253 s on 60 vCPUs (AMD EPYC).", "r²SCAN single point in our DFT code, 2 runs (136 to 148 atoms): 304 to 348 s each on 16 vCPUs (Intel Xeon)."]}